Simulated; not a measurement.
{"formula": "Na3MnPu2Te6", "space_group": "C2/m", "property": "relaxed structure and formation energy", "method": {"name": "r²SCAN+rVV10", "program": "dft", "known_error": "On compounds of Pa to Cm in our tests, with or without rVV10, it missed over 50 measured formation enthalpies by 0.07 to 0.08 eV per atom and 147 volumes by 2.2% on average."}, "notes": ["A learned potential took the relaxation's first steps, and DFT finished it. No distortion of lower symmetry was looked for, except any that an order of spins or orbitals brings, so the crystal may be unstable against one.", "The values with spin–orbit coupling rest on a further run, with no atom moved and the spins started along c. All the others leave it out. With Pa to Cm we haven't tested the coupling's effect on the formation energy against measurement, and it can differ much between functionals and between programs.", "The hull is built from a list of measured and predicted phases of these elements, in the same method. Most of those were relaxed by a learned potential and then loosely by DFT, which in a few left the potential's cell as it was.", "In our tests the cohesive energies of 22 transition metals missed by 0.4 eV per atom on average, and a compound carries its elements' errors in proportion.", "In our tests the cohesive energies of Th to Cm missed by up to 1 eV per atom.", "The density takes Pu's mass number as 244.", "The states at the Fermi level are averaged over about 0.1 eV.", "A label such as Na1 counts that element's sites, in the structure's order.", "Our list of phases has no other structure of this formula, so none was compared.", "A partly filled 5f shell has several states in r²SCAN, and a calculation can end in one that is up to 0.1 eV per atom above the lowest, with another gap and another ranking of the magnetic orders. In our tests, r²SCAN's volumes for metals with moments on plutonium ran from 6% too small to 10% too large.", "The moments on plutonium are the spins alone, without the orbital moment, which opposes the spin and is usually as large or larger. The real moments on plutonium, and their order, may be quite different, and in many such metals they vanish. With five 5f electrons plutonium's real moment is about 1 μB at most, and with six it is zero, so a larger spin here doesn't mean a larger real moment.", "Plutonium has no stable isotope, so this crystal is radioactive.", "DFT can miss strong correlation in the 5f bands of plutonium, so the real states at the Fermi level may be quite different.", "r²SCAN+rVV10 can give a metal moments that are too large, or that the real one lacks, and can choose the wrong order."], "caution": "Some of these results are doubtful; see the notes after them.", "values": {"formation_energy_eV_per_atom": -1.125, "energy_above_hull_meV_per_atom": 30, "cohesive_energy_eV_per_atom": 3.57, "band_gap_eV": 0.0, "states_at_fermi_level_per_eV_per_atom": 0.49, "unenhanced_sommerfeld_coefficient_mJ_per_K2_per_mol_of_atoms": 1.16, "density_g_per_cm3": 6.24, "volume_Å3_per_atom": 30.57, "magnetic_order": "ferromagnetic", "kind_of_order_is_decided_in_this_method": false, "net_moment_μB_per_formula_unit": 14.0, "formation_energy_with_spin_orbit_eV_per_atom": -1.119, "band_gap_with_spin_orbit_eV": 0.0, "states_at_fermi_level_with_spin_orbit_per_eV_per_atom": 0.46, "dimensions_of_bonding": 3, "is_polar": false, "nearest_neighbours_Å": {"Mn–Te": 2.94, "Pu–Te": 3.09, "Na–Te": 3.18}, "neighbours": {"Na1": "6 Te (4 at 3.18 and 2 at 3.31 Å) [NaTe₆ octahedron, angles 83 to 97°]", "Na2": "6 Te (2 at 3.18, 2 at 3.20 and 2 at 3.25 Å) [NaTe₆ octahedron, angles 82 to 95°]", "Mn": "6 Te (2 at 2.94 and 4 at 2.97 Å) [MnTe₆ octahedron]", "Pu": "6 Te (4 at 3.09 and 2 at 3.10 Å) [PuTe₆ octahedron, angles 85 to 94°]", "Te1": "1 Mn at 2.94 Å, 2 Pu at 3.10 Å and 3 Na (2 at 3.20 and 1 at 3.31 Å)", "Te2": "1 Mn at 2.97 Å, 2 Pu at 3.09 Å and 3 Na (2 at 3.18 and 1 at 3.25 Å)"}, "lowest_mixture_of_other_formulas": [{"formula": "NaPuTe2", "space_group": "R-3m", "share_of_atoms": 0.556, "formation_energy_eV_per_atom": -1.364, "structure_is_from": "Alexandria"}, {"formula": "Na2MnTe2", "space_group": "Ibam", "share_of_atoms": 0.278, "formation_energy_eV_per_atom": -0.93, "structure_is_by_analogy": true}, {"formula": "PuTe3", "space_group": "Cmcm", "share_of_atoms": 0.111, "formation_energy_eV_per_atom": -0.963, "structure_is_from": "the Materials Project"}, {"formula": "MnTe", "space_group": "P4/nmm", "share_of_atoms": 0.056, "formation_energy_eV_per_atom": -0.568, "structure_is_from": "our own calculations"}], "energy_above_that_mixture_meV_per_atom": 30}, "structure": {"cell": {"a": 7.63, "b": 13.075, "c": 7.765, "beta": 108.69}, "sites": [["Na", "2a", 0, 0, 0], ["Na", "4g", 0, 0.3288, 0], ["Mn", "2d", 0, 0.5, 0.5], ["Pu", "4h", 0, 0.1655, 0.5], ["Te", "4i", 0.2607, 0, 0.7315], ["Te", "8j", 0.2371, 0.3393, 0.7305]], "relaxed_in": "r²SCAN+rVV10", "before_relaxation": {"source": "a calculated one from the Alexandria database", "space_group": "C2/m", "cell": {"a": 7.579, "b": 13.149, "c": 7.881, "beta": 108.74}, "sites": [["Na", "2a", 0, 0, 0], ["Na", "4g", 0, 0.3292, 0], ["Mn", "2d", 0, 0.5, 0.5], ["Pu", "4h", 0, 0.1662, 0.5], ["Te", "4i", 0.2606, 0, 0.7245], ["Te", "8j", 0.2327, 0.3421, 0.725]]}}, "notes_on_the_results": {"notes": ["Through its 6 Te, each Na shares edges with 6 Na, 2 Mn and 4 Pu, and corners with 2 Mn and 4 Pu. Through its 6 Te, Mn shares edges with 6 Na and 6 Pu, and corners with 6 Na. Through its 6 Te, Pu shares edges with 6 Na, 3 Mn and 3 Pu, and corners with 6 Na.", "The formation energy is relative to bcc Na, antiferromagnetic δ-Mn (lower in r²SCAN+rVV10 than its usual form), distorted δ-Pu (not its usual form, antiferromagnetic in r²SCAN+rVV10, unlike the real metal) and trigonal Te.", "The MnTe in the mixture lies 12 meV per atom below its usual form, which is in space group P6_3/mmc (COD 1537607).", "The magnetic order is undecided, since the lowest states are too close to rank with confidence."]}, "run_times": {"relaxation_and_ground_state": ["The learned potential PET-OMat, first guess at the structure, which DFT may not use (12 atoms): 9 s on 4 vCPUs (AMD EPYC).", "r²SCAN+rVV10 single point (12 atoms, 3×3×3 k-mesh, spin-polarised): 11 min on 4 vCPUs (Intel Xeon).", "r²SCAN+rVV10 single point, 21 runs (spin-polarised): from 40 s (12 atoms, 96 k-points, light settings) to 9.4 min (48 atoms, 24 k-points, light settings) on 16 vCPUs (Intel Xeon), summing to 64 min.", "r²SCAN+rVV10 single point (48 atoms, 96 k-points, spin-polarised): 27 min on 32 vCPUs (AMD EPYC).", "r²SCAN+rVV10 relaxation, 2 runs (spin-polarised): 7.8 min (12 atoms, 108 k-points, 6 steps) and 67 min (48 atoms, 18 k-points, 5 steps) on 16 vCPUs (Intel Xeon).", "r²SCAN+rVV10 single point with band energies, 2 runs (12 atoms, 384 k-points, spin-polarised): 4.7 min (bands at 19 k-points) and 5.6 min (bands at 189 k-points) on 16 vCPUs (Intel Xeon).", "r²SCAN+rVV10 single point with density of states (12 atoms, 63 k-points, 504-point k-mesh for the density of states, spin-polarised): 2.7 min on 16 vCPUs (Intel Xeon).", "r²SCAN+rVV10+SOC single point with density of states (12 atoms, 63 k-points, 504-point k-mesh for the density of states): 9.8 min on 16 vCPUs (Intel Xeon).", "Together these used 58 vCPU-hours."]}}